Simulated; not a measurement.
{"step": "SiCl2I* → SiClI* + Cl*", "face": "C54-TiSi₂(111)", "about": "Part of a network of reactions for the thermal atomic layer deposition of TiSi2 on itself. The slab was cut from the crystal at rev-vdW-DF2's lattice (a = 4.805, b = 8.267, c = 8.541 Å), and is 6.9 Å thick, with its lowest 42% of atoms held and Si outermost. In rev-vdW-DF2 it had the lowest surface energy of 26 endings of 9 low-index faces that aren't polar, each in its smallest cell, at chemical potentials midway between those of the film's equilibria with its two neighbouring solids. In rev-vdW-DF2's tests of this slab with Cl, CO and an adatom, a finer k-mesh than the energies' moved an energy of adsorption by up to 0.01 eV (1.1%), a wider cell (where the site was the same) by 0.006 eV (0.5%), and more held layers by 0.04 eV (3.5%), where the percentages are of those energies' mean size. The film is taken to be this form of the crystal, though it may grow in another, or be amorphous.", "method": "Plane-wave PAW DFT in our DFT code. rev-vdW-DF2 made the structures and vibrations, from starts that learned potentials proposed, and r²SCAN+rVV10, optB88-vdW and RPBE are single points on those structures. optB88-vdW is close kin to rev-vdW-DF2, so their agreement shows little, and RPBE has no dispersion, so it binds large fragments too weakly. A star marks what is adsorbed. Each fragment is alone in its cell on a clean face, where a film that grows is crowded and rough. Energies are electronic, with no zero-point energy unless they say so. The slab is Ti24Si48, with its lowest 30 atoms held, in a cell of 1.36 nm² by 22.5 Å, with a dipole correction. Its k-mesh is 2×2 shifted for structures and 3×3 for energies, which are extrapolated from a Gaussian smearing of 0.2 eV. Each energy had a search for lower electronic states. rev-vdW-DF2's also tested for a magnet, and the other methods have spin only where it found one. Wavenumbers are with the slab held still, so by the reduced mass the stretch of a bond to one of its atoms is too low, by up to about half where that atom is much the lighter. Reactants and products are each at their lowest found, and apart, from runs that aren't among those timed here. Atoms count as bonded within 1.22 times the sum of their covalent radii plus 0.1 Å, and hollows of different stacking aren't told apart.", "search": "The learned potential PET-MAD began 18 scans and 40 guesses with the bonds half made, and refined the lowest, which it also tried at 24 other places. Another learned potential climbed from 32 copies of the lowest tops. DFT tried 4 of the lowest paths, and a lower one may exist. Moves between sites and conformers are taken to be faster than the step. One calculator jumped between all these structures, which is the likely cause of any warning on its trajectory's energy.", "known_errors": ["Against 15 barriers of small molecules on Ru, Rh, Ir and NiAl, derived from measurements (three are those of functionals that match molecular beams, one of them RPBE), the mean absolute error was 0.41 eV (46% of the mean size) in rev-vdW-DF2, 0.50 (55%) in r²SCAN+rVV10, 0.35 (39%) in optB88-vdW and 0.16 (18%) in RPBE. On average rev-vdW-DF2 put the 7 from the gas 0.56 eV (77%) too low, the 5 splittings on the surface 0.29 eV (31%) too low and the 3 recombinations 0.28 eV (22%) too high. In rev-vdW-DF2, 29 differences between them of over 0.2 eV (0.87 on average) were 58% off, and 86% had the right sign. So rev-vdW-DF2 missed our pass mark (0.2 eV and 25%, with differences under 50% off and 85% right in sign). RPBE met it. Trends between faces are barely tested. No measured case had a halogen, a precursor or a large ligand, or was on Mo or a silicide.", "A random 162 steps were searched again on PET-MAD alone, about three times as hard and from another seed. In rev-vdW-DF2 its top was over 0.1 eV lower (about 14% of a typical barrier) in 24, and that much higher in 11. Only 10 of the lower ones were converged saddles that lead to the products, and those were at most 0.5 eV lower.", "As a test of the program alone, VASP made r²SCAN+rVV10 single points on the same structures for 1099 steps of smaller fragments without spin. Its barriers differed from our DFT code's by a mean 0.004 eV (0.6% of their mean size), and by at most 0.03."], "outcome": "The top is a saddle that was converged on DFT's forces, with a negative curvature along its mode. DFT relaxations from its two sides gave the structures before and after it. Those could stop at 0.05 eV/Å, so either may be a shelf and no true minimum.", "top_above_the_reactants_eV": {"rev-vdW-DF2": 0.25, "r²SCAN+rVV10": 0.28, "optB88-vdW": 0.25, "RPBE": 0.21, "range": "0.07 eV, 28% of their mean size (0.03 eV without RPBE)"}, "reaction_energy_eV": {"rev-vdW-DF2": 0.09, "r²SCAN+rVV10": 0.09, "optB88-vdW": 0.13, "RPBE": 0.11, "range": "0.04 eV, 38% of their mean size (0.04 eV without RPBE)", "signs": "agree"}, "rates": {"about": "By transition-state theory, at kT/h over the highest in free energy of the top and the two sides, with no tunnelling, diffusion or count of equivalent paths. Where two fragments meet, a constant is per site, and is to be multiplied by both coverages. The adsorbate's atoms vibrate harmonically on a rigid slab, with imaginary modes and those under 50 cm⁻¹ raised to that, which understates the entropy of what is loosely bound.", "°C": [200, 300, 400], "forward": {"rev-vdW-DF2_zero_point_change_to_the_top_eV": -0.01, "rev-vdW-DF2_prefactor_over_the_top_at_300_°C_per_s": "3.7e+12", "log10_rate_constant_per_s": {"rev-vdW-DF2": [10.0, 10.5, 10.8], "r²SCAN+rVV10": [9.7, 10.2, 10.6], "optB88-vdW": [10.1, 10.5, 10.8], "RPBE": [10.4, 10.8, 11.1], "range": [0.7, 0.6, 0.5], "range_without_RPBE": [0.4, 0.3, 0.2]}}, "backward": {"rev-vdW-DF2_zero_point_change_to_the_top_eV": 0.0, "rev-vdW-DF2_prefactor_over_the_top_at_300_°C_per_s": "2.5e+12", "log10_rate_constant_per_s": {"rev-vdW-DF2": [10.7, 11.0, 11.2], "r²SCAN+rVV10": [10.4, 10.7, 11.0], "optB88-vdW": [11.2, 11.4, 11.6], "RPBE": [11.3, 11.5, 11.6], "range": [0.9, 0.8, 0.6], "range_without_RPBE": [0.8, 0.7, 0.6]}}}, "in_rev-vdW-DF2": {"apart": {"SiCl2I*": "Si to 1 Si and 1 Ti; I to 1 Si", "Cl*": "Cl to 1 Si and 1 Ti", "SiClI*": "Si to 2 Si and 1 Ti"}, "along_the_path": {"before": {"eV_against_the_top_on_the_structures_mesh": -0.18, "parting_Si2–Cl3_Å": 2.13, "bonded": "Si to 1 Si and 1 Ti"}, "top": {"eV_against_the_top_on_the_structures_mesh": 0.0, "parting_Si2–Cl3_Å": 2.8, "bonded": "Si to 1 Si and 1 Ti; Cl to 1 Si"}, "after": {"eV_against_the_top_on_the_structures_mesh": -0.03, "parting_Si2–Cl3_Å": 3.61, "bonded": "Si to 1 Si and 1 Ti; Cl to 1 Si"}}, "at_the_top": {"bonds_to_the_slab_Å": {"Si2–Ti(s)": [2.49], "Si2–Si(s)": [2.62], "Cl3–Si(s)": [2.22]}, "own_bonds_Å": {"Cl1–Si2": 2.09, "Si2–I4": 2.5}, "bader_charge_e": -0.81, "bader_charges_e": {"Cl1": -0.73, "Si2": 1.04, "Cl3": -0.7, "I4": -0.42}, "work_function_eV": {"clean": 4.68, "with_it": 5.09}, "d_band_centre_of_the_bonded_atoms_when_clean_eV": 1.13, "largest_move_of_a_slab_atom_Å": 0.26, "wavenumbers_cm-1": "64i 21 29 57 62 88 115 155 176 261 345 493", "structure_Å": "Cl1 0.00 0.00 2.69; Si2 -0.86 1.47 1.48; Cl3 0.96 3.43 2.31; I4 -2.62 2.48 2.95; Ti(s) -0.78 1.77 -0.98; Si(s) -2.46 0.03 -0.01; Si(s) 0.55 3.77 0.15"}}, "run_times": ["a search for a fragment's poses with the learned potential PET-MAD (76 atoms): 364 s on 16 vCPUs (AMD EPYC).", "a search for a step's saddles with the learned potential PET-MAD (76 atoms): 338 s on 16 vCPUs (AMD EPYC).", "rev-vdW-DF2 search for a saddle and its ends in our DFT code, with the learned potential PET-MAD choosing the steps, 2 runs (76 atoms): 320 to 737 s each on 16 vCPUs (AMD EPYC).", "rev-vdW-DF2 relaxation of a slab in our DFT code (72 atoms): 25 s on 16 vCPUs (AMD EPYC).", "rev-vdW-DF2 single point on a slab in our DFT code, with a search for lower electronic states, 3 runs (72 to 76 atoms): 15 to 289 s each on 16 vCPUs (AMD EPYC).", "r²SCAN+rVV10 single point on a slab in our DFT code, with a search for lower electronic states, 2 runs (72 to 76 atoms): 68 to 132 s each on 16 vCPUs (AMD EPYC).", "optB88-vdW single point on a slab in our DFT code, with a search for lower electronic states, 2 runs (72 to 76 atoms): 23 to 44 s each on 16 vCPUs (AMD EPYC).", "RPBE single point on a slab in our DFT code, with a search for lower electronic states, 2 runs (72 to 76 atoms): 31 to 54 s each on 16 vCPUs (AMD EPYC).", "searches for saddles and their ends with a learned potential, and not DFT (76 atoms): 8 s on one shared H100.", "rev-vdW-DF2 force constants of an adsorbate by finite differences in our DFT code (76 atoms): 318 s on 16 vCPUs (AMD EPYC)."]}